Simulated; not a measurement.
{"title": "Cl* + H* → HCl(g), at neighbouring atoms of two dimers in one row (Ge–Cl and Ge–H) on otherwise H-covered Ge(001)-2×1, with one As atom as the first atom's partner in its dimer", "sort": "recombinative desorption", "process": "epitaxy on Ge from the vapour, or its doping, pretreatment or contamination", "equation": "Cl* + H* → HCl(g)", "surface": "H-covered Ge(001)-2×1, with one As atom as the first atom's partner in its dimer: rows of dimers, eight to a cell. Each dangling bond bears H, except on As and at the reacting site. The site is neighbouring atoms of two dimers in one row (Ge and Ge), of which the first bears Cl and the second H. In the equation, * marks a group on the surface.", "series": [{"series": "recombinative desorption, as the crystal changes (reaction: Cl* + H* → HCl(g); face: (001)-2×1; cover of the other sites: H; site: neighbouring atoms of two dimers in one row; a guest atom: with one As atom as the first atom's partner in its dimer)", "what_changes": "the crystal", "here": "Ge, at neighbouring atoms of two dimers in one row (Ge–Cl and Ge–H)"}, {"series": "recombinative desorption, as a guest atom changes (reaction: Cl* + H* → HCl(g); crystal: Ge; face: (001)-2×1; cover of the other sites: H; at neighbouring atoms of two dimers in one row (Ge–Cl and Ge–H))", "what_changes": "a guest atom", "here": "with one As atom as the first atom's partner in its dimer"}, {"series": "recombinative desorption, as the reaction changes (crystal: Ge; face: (001)-2×1; cover of the other sites: H; site: neighbouring atoms of two dimers in one row; a guest atom: with one As atom as the first atom's partner in its dimer)", "what_changes": "the reaction", "here": "Cl* + H* → HCl(g), at neighbouring atoms of two dimers in one row (Ge–Cl and Ge–H)"}, {"series": "recombinative desorption, as the cover of the other sites changes (reaction: Cl* + H* → HCl(g); crystal: Ge; face: (001)-2×1; a guest atom: with one As atom as the first atom's partner in its dimer; at neighbouring atoms of two dimers in one row (Ge–Cl and Ge–H))", "what_changes": "the cover of the other sites", "here": "H"}], "method": {"slab": "The slab has 7 atomic layers, and was built at the bulk's r²SCAN+rVV10 lattice constants. Its lowest two layers are held, as is the underside's ending of H. The top's reconstruction and cover were chosen, and weren't tested against others. For this record DFT relaxed all but the 64 held atoms of the slab's 159 (Ge₁₁₁AsH₄₆Cl), in a periodic cell of 16.00 by 16.00 Å at 90° (2.56 nm²) that is 25 Å high.", "dft": "Plane-wave PAW DFT in our DFT code, with a cutoff of 510 eV (around which the plane waves fade out), the single k-point (0.25, 0.25), Gaussian smearing of 0.02 eV and a dipole correction. Each gas is one molecule in a box, at the same cutoff. Structures were converged on r²SCAN+rVV10's own forces, to 0.03 eV/Å unless a doubt says otherwise, by our optimiser, in which a learned potential only chooses the next point. Each energy is then a single point with a search for lower electronic states, magnetic ones included. The values in HSE06-D3(BJ), rev-vdW-DF2 and RPBE are such single points on r²SCAN+rVV10's structures, and not those methods' own minima or saddles. RPBE has no dispersion term, so can put a state that dispersion binds, as it does a large adsorbed molecule, far too high.", "search": "Paths were searched with the potential PET-MAD (PET-MAD-S 1.6, learned from r²SCAN without spin), with D3(BJ) added. From 1 choice of reacting atoms it relaxed 95 poses with the bonds half made, tried to climb from 1 of them to saddles, and drove the bonds from 10 other starts, and found 11 paths, repeats included. 2 of the lowest paths were then tried in DFT. The record gives one that runs downhill from the gas if there is one, and otherwise the lowest, preferring those without side reactions. A lower path, or another reaction altogether, may exist.", "zero_point_terms": "They are harmonic, from the vibrations of 10 atoms at and around the reacting bonds, with all the others held. Each is for r²SCAN+rVV10's own states, and needn't suit a method whose value is between others."}, "known_errors": ["This sort of step missed our check against measurements. Against 6 measured barriers to the desorption of H₂ from Si, Ge and diamond, and of HCl and HBr from Ge, with zero-point terms added and the lowest of our mechanisms for each, r²SCAN+rVV10 was off by 0.33 eV on average (15% of their mean size), and too high in 4. On the same structures the error was 0.34 eV (15%) in HSE06-D3(BJ), 0.43 eV (19%) in rev-vdW-DF2, 0.49 eV (21%) in RPBE. Of 8 differences over 0.3 eV between those cases, r²SCAN+rVV10 had the right sign in 8, and was off by 0.63 eV (39%) on average. Most of the references rest on desorption peaks with an assumed prefactor, and are uncertain by about 15%. The largest misses, on diamond, are each for one mechanism. ", "In 94 random steps of this kind, a second search with two to four times the tries found a path more than 0.1 eV lower, or one with no barrier, in 6, where barriers averaged 1.0 eV. Six slower ones hadn't ended, and neither search can find a mechanism that wasn't among its routes.", "On our structures, mostly of non-metals, VASP's single points repeated 133 of r²SCAN+rVV10's barriers to 0.008 eV on average (1% of their mean size), and 159 reaction energies to 0.012 eV (1%). A finer k-mesh moved such values by under 0.01 eV on average (under 1%), and by 0.17 eV at most.", "Energies are electronic ones, extrapolated to no smearing, with no zero-point, thermal or entropy terms and no spin–orbit coupling. They hold for this slab and coverage, and the slab's size wasn't varied for this case."], "reacting_bonds": {"site_and_mechanism": "the two groups join and leave", "bonds_to_form": ["Cl159–H158"], "bonds_to_break": ["Ge15–H158"], "bonds_free_to_break_or_stay": ["Ge11–Cl159"]}, "outcome": "No saddle was found. The atoms were dragged into the product's bonding, and fell out of it when they were let go. So as far as it was followed, the step needs only the rise to the products apart. The rest of the way to the gas wasn't calculated.", "values": [{"quantity": "rise with no saddle", "definition": "The energy of the products apart less that of the surface before the step. r²SCAN+rVV10 found no saddle on the way. The other methods didn't test for one.", "eV": {"r²SCAN+rVV10": 2.3, "HSE06-D3(BJ)": 2.28, "rev-vdW-DF2": 1.85, "RPBE": 1.57}, "agreement": "The slab's 3 methods with dispersion span 0.45 eV, or 20% of r²SCAN+rVV10's value.", "zero_point_term_to_add_eV": {"r²SCAN+rVV10": -0.06}}, {"quantity": "reaction energy", "definition": "The energy of the products apart less that of the surface before the step. It's negative where the step releases energy. The surface after is the lowest of 3 relaxed forms.", "eV": {"r²SCAN+rVV10": 2.3, "HSE06-D3(BJ)": 2.28, "rev-vdW-DF2": 1.85, "RPBE": 1.57}, "agreement": "The slab's 3 methods with dispersion agree on the sign, and span 0.45 eV, or 20% of r²SCAN+rVV10's value. RPBE, without dispersion, has the same sign as r²SCAN+rVV10.", "zero_point_term_to_add_eV": {"r²SCAN+rVV10": -0.06}}], "states": {"about": "All of these are r²SCAN+rVV10's, unless a key names another method. An atom's number is its place in the cell, and a bonded neighbour is any atom within about 1.3 times the sum of the covalent radii, which at a saddle can be a mere contact. Energies count from the surface before the step, with any arriving gas far away. Stiff vibrations are the harmonic ones above 1300 cm⁻¹, of the atoms around the reacting bonds alone. Bader's charges are left out where their basins were doubtful, and on a slab with covalent bonds between like atoms, where their signs can mislead. Löwdin's are on another scale, and are too positive by the electrons that their orbitals miss, as their mean shows. A slab's gap and edges are those of the whole thin slab at its k-points, surface states and underside included, so they aren't the material's own. Those points omit Γ, so they can overstate even the slab's gap, and serve only to compare states. Where a molecule has no bound empty level, its LUMO is a state of its box. The dipole is the whole cell's, and is positive where its positive end is on top.", "in_order": [{"state": "the surface before the step", "is": "a minimum", "energy_eV": 0.0, "lengths_Å": {"Cl159–H158": 4.02, "Ge15–H158": 1.54, "Ge11–Cl159": 2.2}, "stiff_vibrations_per_cm": [2056, 2067], "bonded_neighbours_Å": {"Ge11": "Cl159 2.20, Ge23 2.46, Ge27 2.46, As12 2.53", "Ge15": "H158 1.54, Ge27 2.44, Ge31 2.45, Ge16 2.49", "H158": "Ge15 1.54", "Cl159": "Ge11 2.20"}, "loewdin_charges_e": {"Ge11": 0.35, "Ge15": 0.1, "H158": -0.01, "Cl159": -0.28, "mean of all atoms": 0.03}, "gap_eV": {"r²SCAN+rVV10": 1.77, "HSE06-D3(BJ)": 2.16}, "band_edges_from_the_vacuum_eV": {"r²SCAN+rVV10": {"highest_filled": -5.31, "lowest_empty": -3.55}, "HSE06-D3(BJ)": {"highest_filled": -5.49, "lowest_empty": -3.33}}, "dipole_e_Å": -0.09}, {"state": "the path's start", "is": "a minimum", "energy_eV": 0.0, "lengths_Å": {"Cl159–H158": 4.01, "Ge15–H158": 1.54, "Ge11–Cl159": 2.2}}, {"state": "the path's end", "is": "no minimum, but the point to which the atoms were dragged", "energy_eV": 2.09, "lengths_Å": {"Cl159–H158": 1.29, "Ge15–H158": 3.22, "Ge11–Cl159": 4.12}}, {"state": "the surface after the step", "is": "a minimum", "stiff_vibrations_per_cm": [2025], "bonded_neighbours_Å": {"Ge11": "Ge27 2.43, Ge23 2.44, As12 2.47", "Ge15": "Ge27 2.51, Ge31 2.53, Ge16 2.58"}, "loewdin_charges_e": {"Ge11": 0.24, "Ge15": -0.1, "mean of all atoms": 0.03}, "gap_eV": {"r²SCAN+rVV10": 0.96, "HSE06-D3(BJ)": 1.31}, "band_edges_from_the_vacuum_eV": {"r²SCAN+rVV10": {"highest_filled": -5.1, "lowest_empty": -4.14}, "HSE06-D3(BJ)": {"highest_filled": -5.24, "lowest_empty": -3.93}}, "dipole_e_Å": 0.06}, {"state": "the leaving gas", "is": "a molecule of HCl", "lengths_Å": {"Cl159–H158": 1.28}, "stiff_vibrations_per_cm": [2973], "bonded_neighbours_Å": {"H158": "Cl159 1.28", "Cl159": "H158 1.28"}, "loewdin_charges_e": {"H158": 0.28, "Cl159": -0.19, "mean of all atoms": 0.05}, "homo_lumo_gap_eV": {"r²SCAN+rVV10": 7.77, "HSE06-D3(BJ)": 8.29}}]}, "structures": {"about": "Positions in Å of the reacting groups and the atoms that hold them, with the vacuum along +z. The slab is periodic in its plane, so two bonded atoms may be printed a cell apart. The minima and saddles are r²SCAN+rVV10's.", "the path's start": "Ge11 8.86 8.00 15.23; As12 11.37 8.00 15.54; Ge15 8.77 12.00 15.34; Ge16 11.26 11.96 15.32; Ge23 8.12 5.97 14.05; Ge27 8.12 10.03 14.05; Ge31 8.13 14.00 14.08; H158 8.22 11.98 16.77; Cl159 8.09 8.00 17.28", "the surface after the step": "Ge11 8.95 8.10 14.84; As12 11.34 8.01 15.48; Ge15 8.62 12.05 15.81; Ge16 11.16 11.99 15.39; Ge23 8.11 5.95 14.03; Ge27 8.10 10.27 14.13; Ge31 8.15 13.90 14.14"}, "run_times": ["relaxations with the learned potential PET-MAD and D3(BJ) (159 atoms): 27 s on 8 vCPUs (Intel Xeon).", "search for the step's paths with the learned potential PET-MAD and D3(BJ) (159 atoms): 1,199 s on 16 vCPUs (AMD EPYC).", "r²SCAN+rVV10 relaxation in our DFT code, with the learned potential PET-MAD choosing the steps, 7 runs (157 to 159 atoms): 100 to 471 s each on 16 vCPUs (AMD EPYC, Intel Xeon).", "r²SCAN+rVV10 single point in our DFT code, with a search for lower electronic states, 8 runs (157 to 159 atoms): 295 to 873 s each on 16 vCPUs (AMD EPYC, Intel Xeon).", "r²SCAN+rVV10 search for saddles and their ends in our DFT code, with the learned potential PET-MAD choosing the steps (159 atoms): 30,513 s on 16 vCPUs (Intel Xeon).", "r²SCAN+rVV10 relaxation of a molecule in our DFT code, with the learned potential PET-MAD choosing the steps (2 atoms): 42 s on 8 vCPUs (Intel Xeon).", "r²SCAN+rVV10 single point of a molecule in our DFT code, with a search for lower electronic states (2 atoms): 44 s on 8 vCPUs (Intel Xeon).", "rev-vdW-DF2 single point of a molecule in our DFT code, with a search for lower electronic states (2 atoms): 32 s on 8 vCPUs (Intel Xeon).", "RPBE single point of a molecule in our DFT code, with a search for lower electronic states (2 atoms): 22 s on 8 vCPUs (Intel Xeon).", "HSE06-D3(BJ) single point of a molecule in our DFT code, with a search for lower electronic states (2 atoms): 49 s on 8 vCPUs (Intel Xeon).", "rev-vdW-DF2 single point in our DFT code, with a search for lower electronic states, 2 runs (157 to 159 atoms): 150 to 524 s each on 16 vCPUs (AMD EPYC, Intel Xeon).", "RPBE single point in our DFT code, with a search for lower electronic states, 2 runs (157 to 159 atoms): 129 to 138 s each on 16 vCPUs (AMD EPYC).", "a run of our DFT code that needed more memory, 2 runs (157 to 159 atoms): 428 to 570 s each on 16 vCPUs (AMD EPYC, Intel Xeon).", "HSE06-D3(BJ) single point in our DFT code, with a search for lower electronic states, 2 runs (157 to 159 atoms): 910 to 1,621 s each on 32 vCPUs (AMD EPYC 9755, Intel Xeon).", "r²SCAN+rVV10 force constants by finite differences in our DFT code, 2 runs (157 to 159 atoms): 1,560 to 2,476 s each on 16 vCPUs (AMD EPYC, Intel Xeon).", "r²SCAN+rVV10 force constants by finite differences in our DFT code (2 atoms): 94 s on 8 vCPUs (Intel Xeon)."]}